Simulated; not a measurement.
{"material": "amorphous Si₆₂Y₃₈ oxynitride with 37% N", "family": "silicate glasses and oxynitrides", "design": {"base": "Si", "second": "Y", "second_percent": 38, "third": null, "third_percent": 0, "fourth": null, "fourth_percent": 0, "nitrogen": 37}, "nominal_atomic_percent": {"N": 22.36, "O": 38.07, "Si": 24.53, "Y": 15.04}, "method": "The learned potential PET-MAD-S 1.6 cooled 6 melts of about 100 atoms (starting temperature 3700 to 4400 K) at 81 to 96 K/ps, with its pressure corrected to DFT's, to 45% of their starting temperature, and then to 300 K in a few ps. r²SCAN+rVV10 then relaxed each glass's atoms and volume at 0 K. Springs kept the hot anions from pairing. So fast a quench leaves more disorder than a real glass has, and the composition may really crystallise or unmix. VASP then calculated the cells in r²SCAN+rVV10 at one k-point, without spin. A cell counts as relaxed if no force is over 0.15 eV/Å. A learned potential proposes how the ions follow a strain or a field, and directions in which it slides are pinned. That can leave one cell's modulus a fifth too high. The moduli are Voigt's averages, an upper bound. Neighbours are counted within 1.32 times the cation's usual distance to its three nearest anions, and their means are over the cations. The mean bond length averages each kind of bond's median. The formation energy is from the elements' crystals and molecules, whose runs had their own cutoff and k-meshes, with no correction. The electrons' responses are plain r²SCAN's. The spectrum is of independent electrons on a finer mesh, with the empty bands raised by HSE06's shift. Tauc's line is fitted where α is 30,000 to 200,000 per cm, and no gap is given where it ends well below the cells' lowest transitions. The index is at 633 nm, from ε∞ in a finite field, with that spectrum's dispersion.", "check_against_measurements": {"summary": "Against measurements on dense films and bulk glasses of oxides and oxynitrides, this method's mean error, and its root-mean-square error in a change, were: density 1% low and 5% (45 cases); Young's modulus 18% low and 21% (29 cases); index 1% high and 3% (34 cases); dielectric constant κ 3% low and 37% (76 cases); Tauc gap 13% low and 23% (31 cases, and 1 with no value). Over amorphous materials of all sorts, they were 1% high and 2% for 50 bond lengths, and 1% high and 13% for 53 coordination numbers. No formation energy or thermal conductivity was compared.", "properties": {"density": {"bar": "met", "least_change_taken_as_resolved": "12%"}, "Young's modulus": {"bar": "missed, with an error in a change of 21% (23% among films), against a bar of 11% and 64% for predicting no change", "least_change_taken_as_resolved": "26%"}, "refractive index": {"bar": "missed, with an error in a change of 4.1% among films, against a bar of 3.5% and 19% for predicting no change", "least_change_taken_as_resolved": "7%"}, "dielectric constant κ": {"bar": "missed, with an error in a change of 37% (45% among films), against a bar of 15% and 90% for predicting no change", "least_change_taken_as_resolved": "45%"}, "Tauc gap": {"bar": "missed, with an error in a change of 23%, against a bar of 9% and 39% for predicting no change", "least_change_taken_as_resolved": "26%"}, "mean bond length": {"bar": "missed, with an error in a change of 2.7% among films, against a bar of 2% and 22% for predicting no change", "least_change_taken_as_resolved": "4%"}, "mean coordination number": {"bar": "missed, with an error in a change of 13% (15% among films), against a bar of 10% and 69% for predicting no change", "least_change_taken_as_resolved": "17%"}}}, "density_g_per_cm3": {"mean": 3.846, "standard_error": 0.042, "cells": 6}, "youngs_modulus_gpa": {"mean": 118.07, "standard_error": 6.717, "cells": 6}, "refractive_index": {"mean": 1.91, "standard_error": 0.013, "cells": 4}, "static_dielectric_constant": {"mean": 12.132, "standard_error": 0.438, "cells": 4}, "tauc_gap_ev": {"mean": 4.753, "standard_error": 0.062, "cells": 4}, "mean_coordination": {"mean": 4.941, "standard_error": 0.051, "cells": 6}, "mean_bond_length_angstrom": {"mean": 2.019, "standard_error": 0.01, "cells": 6}, "formation_energy_ev_per_atom": {"mean": -2.577, "standard_error": 0.011, "cells": 6}, "reuss_lower_bound_on_youngs_modulus_gpa": 104.512, "neighbours": {"N": {"Si": {"number": 2.179, "median_distance_angstrom": 1.713}, "Y": {"number": 1.351, "median_distance_angstrom": 2.45}}, "O": {"Si": {"number": 1.32, "median_distance_angstrom": 1.656}, "Y": {"number": 1.741, "median_distance_angstrom": 2.322}}, "Si": {"N": {"number": 1.986, "median_distance_angstrom": 1.713}, "O": {"number": 2.048, "median_distance_angstrom": 1.656}}, "Y": {"N": {"number": 2.011, "median_distance_angstrom": 2.45}, "O": {"number": 4.411, "median_distance_angstrom": 2.322}}}, "spectrum": {"note": "Near and below the gap it includes the defect states that so fast a quench leaves.", "photon_energy_ev": [3.8, 4.3, 4.8, 5.3, 5.8, 6.3, 6.8, 7.3, 7.8], "epsilon_2": [0.0, 0.002, 0.024, 0.162, 0.53, 0.974, 1.649, 2.342, 2.984]}, "notes_on_the_results": {"remarks": ["HSE06's highest filled and lowest empty levels at Γ, which may be a defect's, lie 4.29, 4.80, 4.52, 4.34 eV apart in the cells. It puts the six levels on each side of the gap 0.97 eV further apart, on average, than r²SCAN does.", "Tauc's line is fitted to the cells' mean r²SCAN spectrum of independent electrons, raised by that much, where α is 30,000 to 200,000 cm⁻¹. α first reaches 10,000 cm⁻¹ at 5.05 eV and 100,000 cm⁻¹ at 6.05 eV.", "The cells' own indices are 1.904, 1.928, 1.931, 1.876, and those cells' mean density is 3.866 g/cm³."]}, "run_times": ["melt and quench on the learned potential PET-MAD-S 1.6 (with VASP's single points, to correct its pressure), 6 runs (96 to 104 atoms): 4,412 to 11,951 s each on 4 vCPUs (AMD EPYC).", "r²SCAN+rVV10 relaxation in VASP, 6 runs (96 to 104 atoms): 299 to 509 s each on 16 vCPUs (AMD EPYC).", "r²SCAN response to a field in VASP, 4 runs (96 to 104 atoms): 682 to 3,179 s each on 16 vCPUs (AMD EPYC, Intel Xeon).", "r²SCAN+rVV10 force constants in VASP, 4 runs (96 to 104 atoms): 408 to 770 s each on 16 vCPUs (AMD EPYC, Intel Xeon).", "r²SCAN+rVV10 elastic constants in VASP, 6 runs (96 to 104 atoms): 674 to 1,360 s each on 16 vCPUs (AMD EPYC).", "HSE06 levels in VASP, 4 runs (96 to 104 atoms): 152 to 299 s each on 16 vCPUs (AMD EPYC).", "r²SCAN optical spectrum in VASP, 4 runs (96 to 104 atoms): 585 to 991 s each on 16 vCPUs (AMD EPYC)."]}